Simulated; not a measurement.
{"formula": "RbCdScSe3", "space_group": "P2_1/m", "property": "electric field gradients and quadrupole couplings", "method": {"name": "r²SCAN+rVV10", "program": "dft", "known_error": "In our tests on 74 crystals, 83 quadrupole couplings of various elements lay typically 10% from the measured ones, and within 25% four times in five, though small ones can be far off."}, "notes": ["The gradients are for atoms at rest. Vzz is the tensor's principal value of largest size. A coupling is the size of eQVzz/h, for the isotope's tabulated quadrupole moment Q (Stone, IAEA, INDC(NDS)-0833, 2021). A site's number counts its element's sites in the structure's order.", "The remaining notes are on the crystal's structure and ground state.", "The gap in r²SCAN+rVV10 is typically 20 to 30% too narrow, by our tests."], "values": {"sites": {"Rb": {"Vzz_1e21_V_per_m2": -1.61, "asymmetry": 0.57, "isotope": "87Rb", "quadrupole_coupling_size_MHz": 5.2, "highest_NQR_line_MHz": 2.74}, "Cd": {"Vzz_1e21_V_per_m2": -4.97, "asymmetry": 0.47}, "Sc": {"Vzz_1e21_V_per_m2": 1.33, "asymmetry": 0.61, "Vzz_axis": "towards a neighbouring Se", "isotope": "45Sc", "quadrupole_coupling_size_MHz": 7.1, "highest_NQR_line_MHz": 1.46}, "Se1": {"Vzz_1e21_V_per_m2": 15.2, "asymmetry": 0.4}, "Se2": {"Vzz_1e21_V_per_m2": 1.97, "asymmetry": 0.48}, "Se3": {"Vzz_1e21_V_per_m2": 9.57, "asymmetry": 0.51}}}, "structure": {"cell": {"a": 8.803, "b": 4.087, "c": 10.075, "beta": 109.71}, "sites": [["Rb", "2e", 0.2262, 0.25, 0.2503], ["Cd", "2e", 0.0833, 0.25, 0.6152], ["Sc", "2e", 0.6685, 0.25, 0.1261], ["Se", "2e", 0.12, 0.25, 0.8791], ["Se", "2e", 0.5268, 0.25, 0.8523], ["Se", "2e", 0.7613, 0.25, 0.4463]], "relaxed_in": "r²SCAN+rVV10", "starting_structure": "a calculated one from the Alexandria database"}, "ground_state": {"method": "r²SCAN+rVV10", "program": "dft", "energy_above_hull_meV_per_atom": 41, "magnetic_order": "none"}, "run_times": {"this_property": ["r²SCAN+rVV10 single point with electric field gradients (12 atoms, 120 k-points): 13 s on 16 vCPUs (Intel Xeon)."]}}